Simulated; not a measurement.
{"formula": "RbLa2NbO6", "space_group": "C2/m", "property": "refractive index and optical absorption", "method": {"name": "r²SCAN by independent particles, moved to HSE06's gap, without excitons, local fields, phonons or spin–orbit coupling", "program": "dft", "known_error": "In our tests on 54 crystals with direct gaps over 1.2 eV, it missed the refractive index measured below the gap by 3% on average, while Abbe numbers were about a quarter too high, and absorption near the edge was often only half the measured."}, "notes": ["r²SCAN misplaces the f levels of La, so the transitions from or to them are unreliable.", "The onsets share the error of HSE06's gap. In our tests on 35 oxides of early transition metals to which it gave over 4 eV, HSE06's gap was always wider than the measured one, mostly an edge of absorption, by 1.0 eV on average.", "Coordinates of k are in the reciprocal axes of the conventional cell.", "The remaining notes are on the crystal's structure and ground state.", "In a wide-gap oxide of Ti, V, Nb, Ta, Mo or W, the gap in r²SCAN is typically 0 to 15% below the measured edge of absorption, by our tests."], "values": {"refractive_index_at_long_wavelengths": 1.97, "electronic_permittivity": 3.87, "refractive_index_at_589_nm": 2.0, "refractive_index_at_589_nm_by_polarisation": {"nearly perpendicular to the ab plane": 1.99, "at 7° from a": 2.01, "along b": 2.01}, "birefringence_at_long_wavelengths": 0.017, "birefringence_at_589_nm": 0.02, "abbe_number": 37, "onset_of_direct_absorption_at_1_per_μm_eV": 5.55, "onset_above_band_gap_eV": 0.28, "onset_of_direct_absorption_at_10_per_μm_eV": 5.71, "direct_absorption_at_589_nm_per_μm": 0, "efficiency_of_an_ideal_solar_cell_0.5_μm_thick_by_direct_absorption_percent": 0.0}, "structure": {"cell": {"a": 12.926, "b": 5.825, "c": 8.966, "beta": 106.24}, "sites": [["Rb", "4i", 0.1182, 0, 0.4779], ["La", "4i", 0.1303, 0, 0.9306], ["La", "4i", 0.4125, 0, 0.7957], ["Nb", "4i", 0.3411, 0, 0.2928], ["O", "4g", 0, 0.2518, 0], ["O", "4i", 0.3303, 0, 0.4926], ["O", "8j", 0.0513, 0.2728, 0.7149], ["O", "8j", 0.2364, 0.2305, 0.1694]], "relaxed_in": "r²SCAN", "starting_structure": "a guess, made by putting other elements into another crystal's structure, and relaxing or resizing it with learned potentials"}, "ground_state": {"method": "r²SCAN", "program": "dft", "energy_above_hull_meV_per_atom": 0, "magnetic_order": "none"}, "notes_on_the_results": {"notes": ["Every transition is moved up by 1.05 eV, which makes the least direct gap 5.29 eV, as in HSE06. The band gap in HSE06 is 5.27 eV, and without phonons nothing is absorbed between the two.", "The transition across r²SCAN's least direct gap, at a point near k = (0.83, 0, 0.17), is weak: its Kane energy 2|p|²/m is 0.03 eV, as a mean over polarisations. That is summed over the 2 transitions within about 0.03 eV of the lowest. The first transition at that point whose mean Kane energy is 1 eV or more lies 1.62 eV higher.", "Some polarisation reaches 1 per μm at 5.33 eV, and at 5.63 eV all of them do, a spread of 0.30 eV. The first polarisation lies along b and the last at 3° from c, 90° apart. In between, the strongest absorption falls back to 0.84 per μm, at 5.43 eV.", "Up to 12 eV, the mean ε₂, smoothed by 0.1 eV, has peaks of 5.5 at 7.3 eV, 5.1 at 8.8 eV and 5.1 at 10.1 eV."]}, "run_times": {"this_property": ["HSE06 single point with band energies (20 atoms, 30 k-points, bands at 7 k-points): 24 s on 16 vCPUs (AMD EPYC).", "r²SCAN single point with independent-particle optics (20 atoms, 50 k-points, 205 bands, k·p interpolation between the k-points): 2.0 min on 4 vCPUs (AMD EPYC).", "r²SCAN single point with independent-particle optics (20 atoms, 50 k-points, 1 k-point for the optics, 95 empty bands): 46 s on 4 vCPUs (Intel Xeon).", "Together these used 17 vCPU-minutes."]}}